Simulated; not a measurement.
{"formula": "C3H8AgN5O2", "space_group": "P2_1", "property": "refractive index and optical absorption", "method": {"name": "r²SCAN+rVV10 by independent particles, moved to HSE06's gap, without excitons, local fields, phonons or spin–orbit coupling", "program": "dft", "known_error": "In our tests on three crystals of molecules or rare-gas atoms the refractive index was 6 to 9% too high, partly because their relaxed cells are denser than the measured ones."}, "notes": ["Local fields, which are strong in a molecule or a molecular ion, would lower the index most along its bonds, and can halve the birefringence, though they hardly changed a carbonate's.", "The onsets rest on HSE06's gap, which is too narrow in such crystals, and leave out excitons, which lower a real edge and so take back much of that error, or reverse it. In our two tests, that gap lay 0.3 and 0.4 eV above the measured edge of absorption.", "Coordinates of k are in the reciprocal axes of the conventional cell.", "The remaining notes are on the crystal's structure and ground state.", "r²SCAN+rVV10 puts Cu's and Ag's filled d levels too high, so such a compound's gap is typically 0.6 to 1.1 eV too narrow, and can close."], "caution": "The crystal's structure or ground state is in some doubt; see the notes after the results.", "structure": {"cell": {"a": 3.551, "b": 11.623, "c": 8.718, "beta": 94.81}, "sites": [["Ag", "2a", 0.0295, 0.0014, 0.2982], ["C", "2a", 0.4, 0.9211, 0.8226], ["C", "2a", 0.4197, 0.5627, 0.3737], ["C", "2a", 0.4557, 0.5347, 0.2185], ["O", "2a", 0.2274, 0.7076, 0.146], ["O", "2a", 0.2694, 0.8532, 0.7206], ["N", "2a", 0.094, 0.3373, 0.608], ["N", "2a", 0.183, 0.1566, 0.19], ["N", "2a", 0.3621, 0.6105, 0.1082], ["N", "2a", 0.3829, 0.5954, 0.4976], ["N", "2a", 0.4206, 0.897, 0.9726], ["H", "2a", 0.004, 0.7224, 0.7971], ["H", "2a", 0.0086, 0.7708, 0.3306], ["H", "2a", 0.0167, 0.8327, 0.5039], ["H", "2a", 0.2256, 0.1497, 0.0765], ["H", "2a", 0.3767, 0.3248, 0.6081], ["H", "2a", 0.4282, 0.1844, 0.2466], ["H", "2a", 0.3236, 0.8215, 0.0163], ["H", "2a", 0.5454, 0.9551, 0.0468]], "relaxed_in": "r²SCAN+rVV10", "starting_structure": "a measured one from the Crystallography Open Database"}, "values": {"refractive_index_at_long_wavelengths": 1.79, "electronic_permittivity": 3.19, "refractive_index_at_589_nm": 1.84, "refractive_index_at_589_nm_by_polarisation": {"along a": 1.66, "along b": 1.87, "perpendicular to the ab plane": 1.98}, "birefringence_at_long_wavelengths": 0.276, "birefringence_at_589_nm": 0.315, "abbe_number": 19, "onset_of_direct_absorption_at_1_per_μm_eV": 3.53, "onset_above_band_gap_eV": 0.02, "onset_of_direct_absorption_at_10_per_μm_eV": 3.92, "direct_absorption_at_589_nm_per_μm": 0, "efficiency_of_an_ideal_solar_cell_0.5_μm_thick_by_direct_absorption_percent": 1.2}, "ground_state": {"method": "r²SCAN+rVV10", "program": "dft", "energy_above_hull_meV_per_atom": 240, "magnetic_order": "none"}, "notes_on_the_results": {"notes": ["Every transition is moved up by 1.18 eV, which makes the least direct gap 3.50 eV, as in HSE06. That is also its band gap.", "The transition across r²SCAN+rVV10's least direct gap, at the zone-boundary point k = (0.5, 0, 0), is weak: its Kane energy 2|p|²/m is 0.08 eV, as a mean over polarisations. The first transition at that point whose mean Kane energy is 1 eV or more lies 1.21 eV higher.", "Some polarisation reaches 1 per μm at 3.50 eV, and at 3.64 eV all of them do, a spread of 0.13 eV. The first polarisation lies at 3° from c and the last at 3° from a, 80° apart.", "Up to 11 eV, the mean ε₂, smoothed by 0.1 eV, has 7 peaks, of which the lowest in energy and the most prominent are 0.95 at 4.0 eV, 4.7 at 4.7 eV, 3.1 at 6.7 eV and 3.2 at 7.7 eV.", "The remaining notes are on the crystal's structure and ground state.", "Its volume ends 10% smaller and its cell's a ends 7% shorter than in the measured structure from which it began. The calculation leaves out thermal and zero-point expansion."]}, "run_times": {"this_property": ["HSE06 single point with band energies (38 atoms, 28 k-points, bands at 6 k-points): 34 s on 16 vCPUs (AMD EPYC).", "r²SCAN+rVV10 single point with independent-particle optics (38 atoms, 48 k-points, 24-point k-mesh for the optics, 166 bands, k·p interpolation between the k-points): 33 s on 16 vCPUs (AMD EPYC).", "r²SCAN+rVV10 single point with independent-particle optics (38 atoms, 48 k-points, 1 k-point for the optics, 49 empty bands): 40 s on 16 vCPUs (AMD EPYC).", "Together these used 29 vCPU-minutes."]}}